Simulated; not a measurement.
{"formula": "Tl3BiNp2S6", "space_group": "C2/m", "property": "refractive index and optical absorption", "method": {"name": "r²SCAN+rVV10 by independent particles, moved to HSE06's gap, without excitons, local fields, phonons or spin–orbit coupling", "program": "dft", "known_error": "In our test on PbTe, whose gap spin–orbit coupling nearly closes, this method falsely made it a solar cell of 28% efficiency."}, "notes": ["Spin–orbit coupling, which is left out, splits a partly filled f shell, and may change the gap and this spectrum markedly.", "The onsets share the error of HSE06's gap. We have no test on such magnets, and in our tests on four magnetic dioxides of actinides HSE06 missed the measured gap by 0.3 eV on average.", "The remaining notes are on the crystal's structure and ground state.", "A partly filled 5f shell has several states in r²SCAN, and a calculation can end in one that is up to 0.1 eV per atom above the lowest, with another gap and another ranking of the magnetic orders.", "The ground state's moments on neptunium are the spins alone, without the orbital moments that spin–orbit coupling brings. The real moments on neptunium, and their order, may be quite different, or they may vanish.", "r²SCAN puts the filled 5f levels of neptunium too high and the empty ones too low, so the real gap may be much wider than r²SCAN's.", "With spin–orbit coupling a gap in r²SCAN+rVV10 is usually too narrow, so it needn't be nearer the real one than the gap without.", "r²SCAN+rVV10 can choose the wrong magnetic order, or give one to a crystal that really has none."], "caution": "Some of these results are doubtful; see the notes after them.", "values": {"refractive_index_at_long_wavelengths": 2.84, "electronic_permittivity": 8.07, "refractive_index_at_589_nm": 3.23, "refractive_index_at_589_nm_by_polarisation": {"at 36° from c": 3.13, "at 18° from a": 3.26, "along b": 3.28}, "birefringence_at_long_wavelengths": 0.081, "birefringence_at_589_nm": 0.149, "abbe_number": null, "onset_of_direct_absorption_at_1_per_μm_eV": 1.86, "onset_above_band_gap_eV": 0.45, "onset_of_direct_absorption_at_10_per_μm_eV": 2.67, "direct_absorption_at_589_nm_per_μm": 3.1, "efficiency_of_an_ideal_solar_cell_0.5_μm_thick_by_direct_absorption_percent": 18.9}, "structure": {"cell": {"a": 7.108, "b": 12.367, "c": 7.778, "beta": 107.93}, "sites": [["Tl", "2a", 0, 0, 0], ["Tl", "4g", 0, 0.3329, 0], ["Bi", "2d", 0, 0.5, 0.5], ["Np", "4h", 0, 0.1658, 0.5], ["S", "4i", 0.2333, 0, 0.7066], ["S", "8j", 0.2363, 0.332, 0.7065]], "relaxed_in": "r²SCAN+rVV10", "starting_structure": "a calculated one from the Alexandria database"}, "ground_state": {"method": "r²SCAN+rVV10", "program": "dft", "energy_above_hull_meV_per_atom": 24, "magnetic_order": "antiferromagnetic"}, "notes_on_the_results": {"notes": ["Spin–orbit coupling takes much of r²SCAN+rVV10's gap, so this spectrum, which lacks it, may be far from the real one.", "Every transition is moved up by 0.94 eV, which makes the least direct gap 1.42 eV, as in HSE06. That is also its band gap.", "The transition across r²SCAN+rVV10's least direct gap is forbidden or nearly so: its Kane energy 2|p|²/m is under 0.01 eV. The first transition at that point whose mean Kane energy is 1 eV or more lies 1.85 eV higher.", "Direct absorption that is under 1 per μm, but can still matter in a thick piece, begins at the least direct gap of 1.42 eV.", "Some polarisation reaches 1 per μm at 1.81 eV, and at 2.03 eV all of them do, a spread of 0.22 eV. The first polarisation lies at 12° from a and the last at 36° from c, 85° apart.", "Up to 8 eV, the mean ε₂, smoothed by 0.1 eV, has a peak of 13 at 4.8 eV.", "Light of 589 nm lies above the direct gap, so the index there is the real part of a complex one, which we haven't tested and which can change fast with the wavelength. The mean index rises by 0.0989 from 656 to 486 nm, for an Abbe number of 22.5, which doesn't count, since the crystal absorbs at or near those wavelengths.", "Sunlight (AM1.5G) offers 32.2 mA/cm² above the band gap of 1.42 eV, of which a film 500 nm thick on a mirror, with no reflection at its front, absorbs 18.6. With only the radiative loss of a perfect absorber with that gap, a film's efficiency would be 18.9%. That is as uncertain as the absorption near the edge.", "The shift exceeds the gap that it corrects, so the strength of the absorption near the edge is uncertain. Where that absorption is strong, the index is uncertain too, even at long wavelengths. In a magnet one shift for all transitions is crude, and those within an ion's own shell, which colour many such crystals, are missing. With Tl, Bi and Np, spin–orbit coupling could lower the edge by anything from almost nothing to about 1.2 eV, and no value from this spectrum is corrected for that. If p, d or f levels of Tl, Bi and Np form a band edge, spin–orbit coupling mixes them, which can brighten a weak or forbidden transition, though not one that parity forbids, and can shrink the spread between polarisations. r²SCAN+rVV10 misplaces the f levels of Np, so the transitions from or to them are unreliable."]}, "run_times": {"this_property": ["HSE06 single point with band energies, 2 runs (24 atoms, 12 k-points, bands at 3 k-points, spin-polarised): 12 to 19 min each on 32 vCPUs (Intel Xeon).", "PBEsol+U single point, 2 runs (24 atoms, 4 k-points, spin-polarised): 35 to 73 s each on 4 vCPUs (Intel Xeon).", "PBEsol+U single point (24 atoms, 4 k-points, spin-polarised): 1.8 min on 16 vCPUs (Intel Xeon).", "PBEsol+U search for the lowest filling of the orbitals (24 atoms, 4 k-points, spin-polarised, light settings): 21 min on 4 vCPUs (Intel Xeon).", "r²SCAN+rVV10 single point with independent-particle optics, 2 runs (24 atoms, 80 k-points, spin-polarised): 2.6 min (1 k-point for the optics, 79 empty bands) and 2.7 h (164 empty bands, k·p interpolation between the k-points) on 16 vCPUs (Intel Xeon).", "Together these used 63 vCPU-hours."]}}